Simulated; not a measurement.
{"material": "amorphous Si₀.₇Y₀.₃O₁.₈₅ on GaN", "family": "amorphous insulators on GaN and silicon carbide", "design": {"channel": "GaN", "host": "Si", "guest": "Y", "share": 0.3, "nitrogen": 0}, "what": "one periodic stack of amorphous Si₀.₇Y₀.₃O₁.₈₅ and GaN(0001), with two interfaces", "formula": "Ga120Y12H18N120O83Si28", "method": "Quenched from the melt with the learned potential PET-MAD, and partly relaxed in r²SCAN with the channel's inner planes held. The barriers use this stack's line-up, HSE06 edges for the channel, and dielectric-dependent PBE0 edges for the vibrating glass. The channel is two mirrored halves, whose backs are capped with hydrogen and face each other across a gap.", "check_against_measurements": {"summary": "Barriers for holes were compared with 18 photoemission values from three groups, mostly of simple oxides on GaN. A change of insulator within one group's values was 0.63 eV off, against 1.03 eV for predicting no change, but among the metal oxides alone it was hardly better than predicting no change. Barriers for electrons failed the same check (1.6 eV off, no better than no change), and oxynitrides, the interface's own dipole and the other properties are unchecked.", "properties": {"barrier for holes": {"bar": "missed, with an error in a change of 0.63 eV, where 0.5 was allowed and predicting no change gives 1.03", "least_change_taken_as_resolved": "0.65 eV"}}, "failed": {"barrier for electrons": "an error in a change of 1.63 eV, against a bar of 0.50 and 1.60 for predicting no change"}}, "caveats": ["The hybrid's gaps of these glasses can miss those of real films by about 2 eV either way. Silica's is 9.9 eV against a measured 8.9 (Afanas'ev and Stesmans, 2000), and MgO's barriers on GaN are 2.3 eV for holes and 0.1 for electrons, against a measured 1.2 and 2.8 (Supardan and colleagues, 2019)."], "caution": "Some of these results are doubtful; see the notes after them.", "against_photoemission": "This very pair wasn't compared. In the check's SiO₂ on GaN, the barrier for holes is within 0.1 eV of the median of 2 series of measurements (whose values span 1.2 eV). This design may miss by another amount.", "quench_ps": 13.8, "barriers_ev": {"electrons": 3.206, "holes": 1.452}, "r2scan_gap_at_one_k_point_ev": 1.541, "largest_force_left_ev_angstrom": 0.294, "structure_from_learned_potential": {"lattice_angstrom": [[9.567, 5.524, 0.0], [-9.567, 5.524, 0.0], [0.0, 0.0, 45.681]], "sites_fractional": [["Ga", 0.0004, 0.5015, 0.6134], ["Ga", 0.1661, 0.8324, 0.615], ["Ga", 0.9929, 0.9914, 0.6137], ["Ga", 0.1642, 0.3293, 0.6122], ["Ga", 0.3315, 0.6652, 0.6103], ["Ga", 0.3296, 0.1642, 0.6154], ["Ga", 0.5006, 0.5054, 0.6158], ["Ga", 0.6659, 0.8405, 0.6151], ["Ga", 0.4945, 0.9951, 0.6133], ["Ga", 0.66, 0.3282, 0.6154], ["Ga", 0.8343, 0.6602, 0.6174], ["Ga", 0.8441, 0.1682, 0.615], ["N", 0.1655, 0.6677, 0.599], ["N", 0.3317, 0.0012, 0.6002], ["N", 0.1607, 0.1604, 0.6004], ["N", 0.3335, 0.4972, 0.599], ["N", 0.499, 0.8312, 0.5987], ["N", 0.4951, 0.3352, 0.6015], ["N", 0.6705, 0.6708, 0.6033], ["N", 0.8321, 0.9988, 0.5991], ["N", 0.6698, 0.1637, 0.6022], ["N", 0.8276, 0.4943, 0.6006], ["N", 0.9962, 0.8266, 0.6008], ["N", 0.0031, 0.3377, 0.5994], ["Ga", 0.166, 0.667, 0.5569], ["Ga", 0.3328, 0.0001, 0.5575], ["Ga", 0.1659, 0.1654, 0.5575], ["Ga", 0.3339, 0.4993, 0.5568], ["Ga", 0.5007, 0.8334, 0.5566], ["Ga", 0.499, 0.3337, 0.5582], ["Ga", 0.6679, 0.6676, 0.5588], ["Ga", 0.8332, 0.9998, 0.5571], ["Ga", 0.6678, 0.1666, 0.5583], ["Ga", 0.8323, 0.4995, 0.5579], ["Ga", 0.9991, 0.8318, 0.5579], ["Ga", 0.0003, 0.3341, 0.557], ["N", 0.0, 0.5, 0.5433], ["N", 0.1667, 0.8333, 0.5433], ["N", 0.0, 0.0, 0.5433], ["N", 0.1667, 0.3333, 0.5433], ["N", 0.3333, 0.6667, 0.5433], ["N", 0.3333, 0.1667, 0.5433], ["N", 0.5, 0.5, 0.5433], ["N", 0.6667, 0.8333, 0.5433], ["N", 0.5, 0.0, 0.5433], ["N", 0.6667, 0.3333, 0.5433], ["N", 0.8333, 0.6667, 0.5433], ["N", 0.8333, 0.1667, 0.5433], ["Ga", 0.0, 0.5, 0.5005], ["Ga", 0.1667, 0.8333, 0.5005], ["Ga", 0.0, 0.0, 0.5005], ["Ga", 0.1667, 0.3333, 0.5005], ["Ga", 0.3333, 0.6667, 0.5005], ["Ga", 0.3333, 0.1667, 0.5005], ["Ga", 0.5, 0.5, 0.5005], ["Ga", 0.6667, 0.8333, 0.5005], ["Ga", 0.5, 0.0, 0.5005], ["Ga", 0.6667, 0.3333, 0.5005], ["Ga", 0.8333, 0.6667, 0.5005], ["Ga", 0.8333, 0.1667, 0.5005], ["N", 0.1667, 0.6667, 0.4865], ["N", 0.3333, 1.0, 0.4865], ["N", 0.1667, 0.1667, 0.4865], ["N", 0.3333, 0.5, 0.4865], ["N", 0.5, 0.8333, 0.4865], ["N", 0.5, 0.3333, 0.4865], ["N", 0.6667, 0.6667, 0.4865], ["N", 0.8333, 1.0, 0.4865], ["N", 0.6667, 0.1667, 0.4865], ["N", 0.8333, 0.5, 0.4865], ["N", 0.0, 0.8333, 0.4865], ["N", 1.0, 0.3333, 0.4865], ["Ga", 0.1667, 0.6667, 0.4436], ["Ga", 0.3333, 1.0, 0.4436], ["Ga", 0.1667, 0.1667, 0.4436], ["Ga", 0.3333, 0.5, 0.4436], ["Ga", 0.5, 0.8333, 0.4436], ["Ga", 0.5, 0.3333, 0.4436], ["Ga", 0.6667, 0.6667, 0.4436], ["Ga", 0.8333, 1.0, 0.4436], ["Ga", 0.6667, 0.1667, 0.4436], ["Ga", 0.8333, 0.5, 0.4436], ["Ga", 0.0, 0.8333, 0.4436], ["Ga", 1.0, 0.3333, 0.4436], ["N", 0.0, 0.5, 0.4296], ["N", 0.1667, 0.8333, 0.4296], ["N", 0.0, 0.0, 0.4296], ["N", 0.1667, 0.3333, 0.4296], ["N", 0.3333, 0.6667, 0.4296], ["N", 0.3333, 0.1667, 0.4296], ["N", 0.5, 0.5, 0.4296], ["N", 0.6667, 0.8333, 0.4296], ["N", 0.5, 0.0, 0.4296], ["N", 0.6667, 0.3333, 0.4296], ["N", 0.8333, 0.6667, 0.4296], ["N", 0.8333, 0.1667, 0.4296], ["Ga", 0.0, 0.5, 0.3868], ["Ga", 0.1667, 0.8333, 0.3868], ["Ga", 0.0, 0.0, 0.3868], ["Ga", 0.1667, 0.3333, 0.3868], ["Ga", 0.3333, 0.6667, 0.3868], ["Ga", 0.3333, 0.1667, 0.3868], ["Ga", 0.5, 0.5, 0.3868], ["Ga", 0.6667, 0.8333, 0.3868], ["Ga", 0.5, 0.0, 0.3868], ["Ga", 0.6667, 0.3333, 0.3868], ["Ga", 0.8333, 0.6667, 0.3868], ["Ga", 0.8333, 0.1667, 0.3868], ["N", 0.1667, 0.6667, 0.3728], ["N", 0.3333, 1.0, 0.3728], ["N", 0.1667, 0.1667, 0.3728], ["N", 0.3333, 0.5, 0.3728], ["N", 0.5, 0.8333, 0.3728], ["N", 0.5, 0.3333, 0.3728], ["N", 0.6667, 0.6667, 0.3728], ["N", 0.8333, 1.0, 0.3728], ["N", 0.6667, 0.1667, 0.3728], ["N", 0.8333, 0.5, 0.3728], ["N", 0.0, 0.8333, 0.3728], ["N", 1.0, 0.3333, 0.3728], ["H", 0.3333, 1.0, 0.3505], ["H", 0.1667, 0.1667, 0.3505], ["H", 0.3333, 0.5, 0.3505], ["H", 0.5, 0.8333, 0.3505], ["H", 0.6667, 0.6667, 0.3505], ["H", 0.6667, 0.1667, 0.3505], ["H", 0.8333, 0.5, 0.3505], ["H", 0.0, 0.8333, 0.3505], ["H", 1.0, 0.3333, 0.3505], ["Ga", 0.0005, 0.5044, 0.0019], ["Ga", 0.172, 0.8301, 0.9958], ["Ga", 0.9988, 0.9993, 0.9946], ["Ga", 0.1648, 0.3354, 0.0021], ["Ga", 0.3375, 0.6693, 0.0029], ["Ga", 0.332, 0.1712, 0.0018], ["Ga", 0.501, 0.5092, 0.0026], ["Ga", 0.6794, 0.8437, 0.9979], ["Ga", 0.5096, 0.9962, 0.0014], ["Ga", 0.6598, 0.3291, 0.0033], ["Ga", 0.8282, 0.6615, 0.9999], ["Ga", 0.8333, 0.1777, 0.0004], ["N", 0.1702, 0.6716, 0.0151], ["N", 0.3385, 0.0028, 0.0111], ["N", 0.1637, 0.1642, 0.0142], ["N", 0.3314, 0.4997, 0.0153], ["N", 0.509, 0.832, 0.0159], ["N", 0.4982, 0.3376, 0.0145], ["N", 0.6724, 0.6744, 0.0148], ["N", 0.8424, 0.0136, 0.0125], ["N", 0.6646, 0.1679, 0.016], ["N", 0.8268, 0.496, 0.015], ["N", 0.0023, 0.8324, 0.0095], ["N", 0.0016, 0.3398, 0.0151], ["Ga", 0.1673, 0.668, 0.0571], ["Ga", 0.3339, 0.9995, 0.0559], ["Ga", 0.1651, 0.1655, 0.0567], ["Ga", 0.3327, 0.4999, 0.0576], ["Ga", 0.5021, 0.833, 0.0576], ["Ga", 0.4998, 0.334, 0.0576], ["Ga", 0.6681, 0.6689, 0.0571], ["Ga", 0.835, 0.0018, 0.0557], ["Ga", 0.6668, 0.1665, 0.0579], ["Ga", 0.8328, 0.4999, 0.0574], ["Ga", 0.0011, 0.8341, 0.0551], ["Ga", 0.0, 0.3341, 0.0573], ["N", 0.0, 0.5, 0.0709], ["N", 0.1667, 0.8333, 0.0709], ["N", 0.0, 0.0, 0.0709], ["N", 0.1667, 0.3333, 0.0709], ["N", 0.3333, 0.6667, 0.0709], ["N", 0.3333, 0.1667, 0.0709], ["N", 0.5, 0.5, 0.0709], ["N", 0.6667, 0.8333, 0.0709], ["N", 0.5, 0.0, 0.0709], ["N", 0.6667, 0.3333, 0.0709], ["N", 0.8333, 0.6667, 0.0709], ["N", 0.8333, 0.1667, 0.0709], ["Ga", 0.0, 0.5, 0.1137], ["Ga", 0.1667, 0.8333, 0.1137], ["Ga", 0.0, 0.0, 0.1137], ["Ga", 0.1667, 0.3333, 0.1137], ["Ga", 0.3333, 0.6667, 0.1137], ["Ga", 0.3333, 0.1667, 0.1137], ["Ga", 0.5, 0.5, 0.1137], ["Ga", 0.6667, 0.8333, 0.1137], ["Ga", 0.5, 0.0, 0.1137], ["Ga", 0.6667, 0.3333, 0.1137], ["Ga", 0.8333, 0.6667, 0.1137], ["Ga", 0.8333, 0.1667, 0.1137], ["N", 0.1667, 0.6667, 0.1277], ["N", 0.3333, 1.0, 0.1277], ["N", 0.1667, 0.1667, 0.1277], ["N", 0.3333, 0.5, 0.1277], ["N", 0.5, 0.8333, 0.1277], ["N", 0.5, 0.3333, 0.1277], ["N", 0.6667, 0.6667, 0.1277], ["N", 0.8333, 1.0, 0.1277], ["N", 0.6667, 0.1667, 0.1277], ["N", 0.8333, 0.5, 0.1277], ["N", 0.0, 0.8333, 0.1277], ["N", 1.0, 0.3333, 0.1277], ["Ga", 0.1667, 0.6667, 0.1706], ["Ga", 0.3333, 1.0, 0.1706], ["Ga", 0.1667, 0.1667, 0.1706], ["Ga", 0.3333, 0.5, 0.1706], ["Ga", 0.5, 0.8333, 0.1706], ["Ga", 0.5, 0.3333, 0.1706], ["Ga", 0.6667, 0.6667, 0.1706], ["Ga", 0.8333, 1.0, 0.1706], ["Ga", 0.6667, 0.1667, 0.1706], ["Ga", 0.8333, 0.5, 0.1706], ["Ga", 0.0, 0.8333, 0.1706], ["Ga", 1.0, 0.3333, 0.1706], ["N", 0.0, 0.5, 0.1846], ["N", 0.1667, 0.8333, 0.1846], ["N", 0.0, 0.0, 0.1846], ["N", 0.1667, 0.3333, 0.1846], ["N", 0.3333, 0.6667, 0.1846], ["N", 0.3333, 0.1667, 0.1846], ["N", 0.5, 0.5, 0.1846], ["N", 0.6667, 0.8333, 0.1846], ["N", 0.5, 0.0, 0.1846], ["N", 0.6667, 0.3333, 0.1846], ["N", 0.8333, 0.6667, 0.1846], ["N", 0.8333, 0.1667, 0.1846], ["Ga", 0.0, 0.5, 0.2274], ["Ga", 0.1667, 0.8333, 0.2274], ["Ga", 0.0, 0.0, 0.2274], ["Ga", 0.1667, 0.3333, 0.2274], ["Ga", 0.3333, 0.6667, 0.2274], ["Ga", 0.3333, 0.1667, 0.2274], ["Ga", 0.5, 0.5, 0.2274], ["Ga", 0.6667, 0.8333, 0.2274], ["Ga", 0.5, 0.0, 0.2274], ["Ga", 0.6667, 0.3333, 0.2274], ["Ga", 0.8333, 0.6667, 0.2274], ["Ga", 0.8333, 0.1667, 0.2274], ["N", 0.1667, 0.6667, 0.2414], ["N", 0.3333, 1.0, 0.2414], ["N", 0.1667, 0.1667, 0.2414], ["N", 0.3333, 0.5, 0.2414], ["N", 0.5, 0.8333, 0.2414], ["N", 0.5, 0.3333, 0.2414], ["N", 0.6667, 0.6667, 0.2414], ["N", 0.8333, 1.0, 0.2414], ["N", 0.6667, 0.1667, 0.2414], ["N", 0.8333, 0.5, 0.2414], ["N", 0.0, 0.8333, 0.2414], ["N", 1.0, 0.3333, 0.2414], ["H", 0.3333, 1.0, 0.2638], ["H", 0.1667, 0.1667, 0.2638], ["H", 0.3333, 0.5, 0.2638], ["H", 0.5, 0.8333, 0.2638], ["H", 0.6667, 0.6667, 0.2638], ["H", 0.6667, 0.1667, 0.2638], ["H", 0.8333, 0.5, 0.2638], ["H", 0.0, 0.8333, 0.2638], ["H", 1.0, 0.3333, 0.2638], ["Si", 0.7841, 0.856, 0.9283], ["Si", 0.7824, 0.8983, 0.7973], ["O", 0.3821, 0.3383, 0.7948], ["O", 0.8281, 0.6191, 0.6583], ["O", 0.8362, 0.2593, 0.9647], ["O", 0.1028, 0.144, 0.69], ["O", 0.5748, 0.2809, 0.7796], ["O", 0.3779, 0.7824, 0.7886], ["O", 0.6046, 0.9881, 0.9678], ["O", 0.2933, 0.3858, 0.8588], ["Si", 0.1538, 0.291, 0.8793], ["Si", 0.9036, 0.5745, 0.9405], ["O", 0.7027, 0.135, 0.861], ["O", 0.188, 0.2293, 0.9101], ["O", 0.1015, 0.5819, 0.7856], ["O", 0.3704, 0.3475, 0.6979], ["O", 0.758, 0.708, 0.854], ["O", 0.6947, 0.9297, 0.9189], ["O", 0.3146, 0.6335, 0.6504], ["Y", 0.4899, 0.0926, 0.873], ["O", 0.4935, 0.5527, 0.6574], ["Si", 0.0046, 0.4218, 0.7743], ["O", 0.7671, 0.5765, 0.9593], ["O", 0.3363, 0.6265, 0.8774], ["O", 0.8763, 0.7947, 0.7116], ["O", 0.2966, 0.9551, 0.7027], ["Y", 0.2776, 0.7621, 0.6846], ["O", 0.7433, 0.9407, 0.7668], ["O", 0.1006, 0.3998, 0.8894], ["Y", 0.9013, 0.6583, 0.7406], ["Si", 0.2993, 0.7666, 0.9408], ["O", 0.4603, 0.9426, 0.652], ["O", 0.2741, 0.6845, 0.7319], ["O", 0.3169, 0.1379, 0.7407], ["O", 0.2766, 0.9004, 0.8796], ["O", 0.2258, 0.8523, 0.9553], ["Si", 0.2587, 0.2421, 0.6755], ["O", 0.4841, 0.9559, 0.8365], ["O", 0.5252, 0.6471, 0.7276], ["Y", 0.1226, 0.9189, 0.9131], ["O", 0.3978, 0.1382, 0.9138], ["O", 0.9423, 0.9757, 0.8089], ["O", 0.6894, 0.134, 0.6763], ["O", 0.9435, 0.1841, 0.6492], ["Y", 0.0764, 0.8967, 0.689], ["O", 0.249, 0.557, 0.8248], ["O", 0.6856, 0.6922, 0.9191], ["Si", 0.6258, 0.5617, 0.9404], ["O", 0.5157, 0.8771, 0.7004], ["O", 0.6698, 0.1362, 0.8018], ["O", 0.2878, 0.1414, 0.6552], ["Si", 0.5948, 0.965, 0.6716], ["O", 0.7157, 0.9408, 0.8263], ["O", 0.45, 0.0016, 0.7512], ["O", 0.7115, 0.7266, 0.7981], ["O", 0.0599, 0.1626, 0.858], ["Y", 0.4557, 0.4197, 0.7425], ["Si", 0.1533, 0.791, 0.8578], ["Si", 0.47, 0.2612, 0.9365], ["O", 0.1498, 0.3192, 0.9621], ["O", 0.9719, 0.7096, 0.9212], ["Si", 0.9096, 0.5442, 0.675], ["O", 0.1501, 0.8133, 0.6542], ["O", 0.002, 0.577, 0.9662], ["O", 0.652, 0.1389, 0.9195], ["Si", 0.1824, 0.2127, 0.9457], ["O", 0.8439, 0.0344, 0.7001], ["O", 0.1906, 0.6394, 0.9205], ["Y", 0.6731, 0.6673, 0.6952], ["O", 0.2034, 0.7856, 0.824], ["O", 0.7978, 0.8604, 0.9643], ["O", 0.2368, 0.353, 0.6523], ["O", 0.5161, 0.5515, 0.964], ["O", 0.9952, 0.5013, 0.6531], ["O", 0.6058, 0.301, 0.6537], ["Si", 0.6566, 0.2602, 0.6831], ["Si", 0.5076, 0.3225, 0.8087], ["O", 0.3438, 0.2428, 0.9593], ["Y", 0.3909, 0.9979, 0.7978], ["Si", 0.7081, 0.2519, 0.7752], ["Si", 0.4064, 0.0708, 0.7248], ["O", 0.9559, 0.9527, 0.6542], ["O", 0.0905, 0.0496, 0.9562], ["Si", 0.2191, 0.5187, 0.7312], ["O", 0.5052, 0.6144, 0.8359], ["O", 0.6843, 0.5335, 0.7302], ["Si", 0.168, 0.0335, 0.759], ["O", 0.2187, 0.044, 0.7931], ["O", 0.9228, 0.9297, 0.9084], ["Y", 0.1409, 0.2032, 0.8046], ["O", 0.7979, 0.4034, 0.6933], ["O", 0.4351, 0.8851, 0.9219], ["O", 0.0922, 0.8782, 0.7463], ["O", 0.4615, 0.196, 0.8322], ["Si", 0.7386, 0.2719, 0.9411], ["O", 0.8497, 0.4078, 0.7793], ["O", 0.6722, 0.8922, 0.6543], ["Si", 0.2387, 0.6752, 0.8053], ["Si", 0.9445, 0.0763, 0.6726], ["Y", 0.9001, 0.9244, 0.858], ["Si", 0.3536, 0.5491, 0.8487], ["Si", 0.3338, 0.5131, 0.6668], ["O", 0.5375, 0.2039, 0.7089], ["Si", 0.1766, 0.5713, 0.8887], ["O", 0.8192, 0.4206, 0.9245], ["O", 0.0453, 0.4254, 0.7391], ["O", 0.2455, 0.5028, 0.6961], ["Y", 0.5012, 0.8134, 0.7463], ["O", 0.7412, 0.1909, 0.7471], ["O", 0.5972, 0.2659, 0.9593], ["Si", 0.5944, 0.9789, 0.9327], ["O", 0.0943, 0.6286, 0.8688], ["O", 0.6299, 0.4729, 0.8211], ["O", 0.0831, 0.1186, 0.7588], ["O", 0.553, 0.4154, 0.9222], ["Si", 0.6552, 0.6286, 0.828], ["O", 0.0155, 0.6527, 0.7003], ["O", 0.0077, 0.2908, 0.7887], ["O", 0.0493, 0.8521, 0.8631], ["Si", 0.6532, 0.046, 0.8317], ["O", 0.2828, 0.4553, 0.7535], ["O", 0.3575, 0.7036, 0.9644], ["Y", 0.8995, 0.1328, 0.7418]]}, "structure_after_r2scan": {"lattice_angstrom": [[9.567, 5.524, 0.0], [-9.567, 5.524, 0.0], [0.0, 0.0, 45.681]], "sites_fractional": [["Ga", 0.9996, 0.4992, 0.6134], ["Ga", 0.1649, 0.8294, 0.615], ["Ga", 0.9914, 0.9891, 0.6135], ["Ga", 0.1642, 0.3287, 0.6115], ["Ga", 0.3319, 0.6614, 0.6122], ["Ga", 0.329, 0.1623, 0.6153], ["Ga", 0.4988, 0.5027, 0.6156], ["Ga", 0.6641, 0.8364, 0.6149], ["Ga", 0.4929, 0.9916, 0.613], ["Ga", 0.6585, 0.325, 0.6147], ["Ga", 0.8325, 0.6569, 0.6169], ["Ga", 0.8418, 0.1652, 0.6145], ["N", 0.1668, 0.6651, 0.5995], ["N", 0.3303, 0.9991, 0.6002], ["N", 0.1598, 0.1585, 0.6003], ["N", 0.333, 0.4954, 0.5988], ["N", 0.4975, 0.8271, 0.5987], ["N", 0.4939, 0.3328, 0.6011], ["N", 0.6693, 0.6678, 0.6029], ["N", 0.8304, 0.9957, 0.5991], ["N", 0.6679, 0.1603, 0.6017], ["N", 0.827, 0.4917, 0.6004], ["N", 0.9951, 0.8243, 0.6007], ["N", 0.0015, 0.3349, 0.5993], ["Ga", 0.1668, 0.6669, 0.5573], ["Ga", 0.3325, 0.9999, 0.5576], ["Ga", 0.1658, 0.1651, 0.5575], ["Ga", 0.3341, 0.4999, 0.5568], ["Ga", 0.5001, 0.8325, 0.5569], ["Ga", 0.4987, 0.3336, 0.5581], ["Ga", 0.6677, 0.6673, 0.5587], ["Ga", 0.8328, 0.9994, 0.5572], ["Ga", 0.6674, 0.166, 0.5582], ["Ga", 0.8322, 0.4992, 0.5578], ["Ga", 0.9991, 0.8315, 0.558], ["Ga", 0.0001, 0.3339, 0.557], ["N", 0.0, 0.5, 0.5433], ["N", 0.1667, 0.8333, 0.5433], ["N", 0.0, 0.0, 0.5433], ["N", 0.1667, 0.3333, 0.5433], ["N", 0.3333, 0.6667, 0.5433], ["N", 0.3333, 0.1667, 0.5433], ["N", 0.5, 0.5, 0.5433], ["N", 0.6667, 0.8333, 0.5433], ["N", 0.5, 0.0, 0.5433], ["N", 0.6667, 0.3333, 0.5433], ["N", 0.8333, 0.6667, 0.5433], ["N", 0.8333, 0.1667, 0.5433], ["Ga", 0.0, 0.5, 0.5005], ["Ga", 0.1667, 0.8333, 0.5005], ["Ga", 0.0, 0.0, 0.5005], ["Ga", 0.1667, 0.3333, 0.5005], ["Ga", 0.3333, 0.6667, 0.5005], ["Ga", 0.3333, 0.1667, 0.5005], ["Ga", 0.5, 0.5, 0.5005], ["Ga", 0.6667, 0.8333, 0.5005], ["Ga", 0.5, 0.0, 0.5005], ["Ga", 0.6667, 0.3333, 0.5005], ["Ga", 0.8333, 0.6667, 0.5005], ["Ga", 0.8333, 0.1667, 0.5005], ["N", 0.1667, 0.6667, 0.4865], ["N", 0.3333, 1.0, 0.4865], ["N", 0.1667, 0.1667, 0.4865], ["N", 0.3333, 0.5, 0.4865], ["N", 0.5, 0.8333, 0.4865], ["N", 0.5, 0.3333, 0.4865], ["N", 0.6667, 0.6667, 0.4865], ["N", 0.8333, 1.0, 0.4865], ["N", 0.6667, 0.1667, 0.4865], ["N", 0.8333, 0.5, 0.4865], ["N", 0.0, 0.8333, 0.4865], ["N", 1.0, 0.3333, 0.4865], ["Ga", 0.1667, 0.6667, 0.4436], ["Ga", 0.3333, 1.0, 0.4436], ["Ga", 0.1667, 0.1667, 0.4436], ["Ga", 0.3333, 0.5, 0.4436], ["Ga", 0.5, 0.8333, 0.4436], ["Ga", 0.5, 0.3333, 0.4436], ["Ga", 0.6667, 0.6667, 0.4436], ["Ga", 0.8333, 1.0, 0.4436], ["Ga", 0.6667, 0.1667, 0.4436], ["Ga", 0.8333, 0.5, 0.4436], ["Ga", 0.0, 0.8333, 0.4436], ["Ga", 1.0, 0.3333, 0.4436], ["N", 0.0, 0.5, 0.4296], ["N", 0.1667, 0.8333, 0.4296], ["N", 0.0, 0.0, 0.4296], ["N", 0.1667, 0.3333, 0.4296], ["N", 0.3333, 0.6667, 0.4296], ["N", 0.3333, 0.1667, 0.4296], ["N", 0.5, 0.5, 0.4296], ["N", 0.6667, 0.8333, 0.4296], ["N", 0.5, 0.0, 0.4296], ["N", 0.6667, 0.3333, 0.4296], ["N", 0.8333, 0.6667, 0.4296], ["N", 0.8333, 0.1667, 0.4296], ["Ga", 0.0, 0.5, 0.3868], ["Ga", 0.1667, 0.8333, 0.3868], ["Ga", 0.0, 0.0, 0.3868], ["Ga", 0.1667, 0.3333, 0.3868], ["Ga", 0.3333, 0.6667, 0.3868], ["Ga", 0.3333, 0.1667, 0.3868], ["Ga", 0.5, 0.5, 0.3868], ["Ga", 0.6667, 0.8333, 0.3868], ["Ga", 0.5, 0.0, 0.3868], ["Ga", 0.6667, 0.3333, 0.3868], ["Ga", 0.8333, 0.6667, 0.3868], ["Ga", 0.8333, 0.1667, 0.3868], ["N", 0.1667, 0.6667, 0.3728], ["N", 0.3333, 1.0, 0.3728], ["N", 0.1667, 0.1667, 0.3728], ["N", 0.3333, 0.5, 0.3728], ["N", 0.5, 0.8333, 0.3728], ["N", 0.5, 0.3333, 0.3728], ["N", 0.6667, 0.6667, 0.3728], ["N", 0.8333, 1.0, 0.3728], ["N", 0.6667, 0.1667, 0.3728], ["N", 0.8333, 0.5, 0.3728], ["N", 0.0, 0.8333, 0.3728], ["N", 1.0, 0.3333, 0.3728], ["H", 0.3333, 1.0, 0.3505], ["H", 0.1667, 0.1667, 0.3505], ["H", 0.3333, 0.5, 0.3505], ["H", 0.5, 0.8333, 0.3505], ["H", 0.6667, 0.6667, 0.3505], ["H", 0.6667, 0.1667, 0.3505], ["H", 0.8333, 0.5, 0.3505], ["H", 0.0, 0.8333, 0.3505], ["H", 1.0, 0.3333, 0.3505], ["Ga", 0.002, 0.5051, 0.0014], ["Ga", 0.1744, 0.8305, 0.9955], ["Ga", 0.0014, 0.9996, 0.9945], ["Ga", 0.1665, 0.3357, 0.0016], ["Ga", 0.3393, 0.6696, 0.0028], ["Ga", 0.3343, 0.172, 0.0016], ["Ga", 0.5027, 0.5099, 0.0021], ["Ga", 0.6813, 0.8447, 0.9974], ["Ga", 0.512, 0.9966, 0.0012], ["Ga", 0.6618, 0.3297, 0.003], ["Ga", 0.8296, 0.6621, 0.9994], ["Ga", 0.8351, 0.1778, 0.0001], ["N", 0.1719, 0.6719, 0.0149], ["N", 0.3406, 0.0034, 0.011], ["N", 0.1659, 0.1648, 0.014], ["N", 0.3333, 0.5, 0.0151], ["N", 0.5107, 0.8326, 0.0158], ["N", 0.5003, 0.3384, 0.0143], ["N", 0.6741, 0.6751, 0.0145], ["N", 0.8443, 0.0137, 0.0123], ["N", 0.6667, 0.1688, 0.0158], ["N", 0.8285, 0.497, 0.0147], ["N", 0.0043, 0.8325, 0.0093], ["N", 0.0035, 0.3405, 0.0148], ["Ga", 0.1674, 0.668, 0.057], ["Ga", 0.334, 0.9995, 0.0558], ["Ga", 0.1653, 0.1657, 0.0566], ["Ga", 0.3328, 0.4999, 0.0575], ["Ga", 0.5023, 0.833, 0.0575], ["Ga", 0.5, 0.3342, 0.0574], ["Ga", 0.6683, 0.6691, 0.0568], ["Ga", 0.8352, 0.0019, 0.0556], ["Ga", 0.667, 0.1666, 0.0578], ["Ga", 0.8329, 0.5, 0.0573], ["Ga", 0.0012, 0.834, 0.0549], ["Ga", 0.0003, 0.3343, 0.0571], ["N", 0.0, 0.5, 0.0709], ["N", 0.1667, 0.8333, 0.0709], ["N", 0.0, 0.0, 0.0709], ["N", 0.1667, 0.3333, 0.0709], ["N", 0.3333, 0.6667, 0.0709], ["N", 0.3333, 0.1667, 0.0709], ["N", 0.5, 0.5, 0.0709], ["N", 0.6667, 0.8333, 0.0709], ["N", 0.5, 0.0, 0.0709], ["N", 0.6667, 0.3333, 0.0709], ["N", 0.8333, 0.6667, 0.0709], ["N", 0.8333, 0.1667, 0.0709], ["Ga", 0.0, 0.5, 0.1137], ["Ga", 0.1667, 0.8333, 0.1137], ["Ga", 0.0, 0.0, 0.1137], ["Ga", 0.1667, 0.3333, 0.1137], ["Ga", 0.3333, 0.6667, 0.1137], ["Ga", 0.3333, 0.1667, 0.1137], ["Ga", 0.5, 0.5, 0.1137], ["Ga", 0.6667, 0.8333, 0.1137], ["Ga", 0.5, 0.0, 0.1137], ["Ga", 0.6667, 0.3333, 0.1137], ["Ga", 0.8333, 0.6667, 0.1137], ["Ga", 0.8333, 0.1667, 0.1137], ["N", 0.1667, 0.6667, 0.1277], ["N", 0.3333, 1.0, 0.1277], ["N", 0.1667, 0.1667, 0.1277], ["N", 0.3333, 0.5, 0.1277], ["N", 0.5, 0.8333, 0.1277], ["N", 0.5, 0.3333, 0.1277], ["N", 0.6667, 0.6667, 0.1277], ["N", 0.8333, 1.0, 0.1277], ["N", 0.6667, 0.1667, 0.1277], ["N", 0.8333, 0.5, 0.1277], ["N", 0.0, 0.8333, 0.1277], ["N", 1.0, 0.3333, 0.1277], ["Ga", 0.1667, 0.6667, 0.1706], ["Ga", 0.3333, 1.0, 0.1706], ["Ga", 0.1667, 0.1667, 0.1706], ["Ga", 0.3333, 0.5, 0.1706], ["Ga", 0.5, 0.8333, 0.1706], ["Ga", 0.5, 0.3333, 0.1706], ["Ga", 0.6667, 0.6667, 0.1706], ["Ga", 0.8333, 1.0, 0.1706], ["Ga", 0.6667, 0.1667, 0.1706], ["Ga", 0.8333, 0.5, 0.1706], ["Ga", 0.0, 0.8333, 0.1706], ["Ga", 1.0, 0.3333, 0.1706], ["N", 0.0, 0.5, 0.1846], ["N", 0.1667, 0.8333, 0.1846], ["N", 0.0, 0.0, 0.1846], ["N", 0.1667, 0.3333, 0.1846], ["N", 0.3333, 0.6667, 0.1846], ["N", 0.3333, 0.1667, 0.1846], ["N", 0.5, 0.5, 0.1846], ["N", 0.6667, 0.8333, 0.1846], ["N", 0.5, 0.0, 0.1846], ["N", 0.6667, 0.3333, 0.1846], ["N", 0.8333, 0.6667, 0.1846], ["N", 0.8333, 0.1667, 0.1846], ["Ga", 0.0, 0.5, 0.2274], ["Ga", 0.1667, 0.8333, 0.2274], ["Ga", 0.0, 0.0, 0.2274], ["Ga", 0.1667, 0.3333, 0.2274], ["Ga", 0.3333, 0.6667, 0.2274], ["Ga", 0.3333, 0.1667, 0.2274], ["Ga", 0.5, 0.5, 0.2274], ["Ga", 0.6667, 0.8333, 0.2274], ["Ga", 0.5, 0.0, 0.2274], ["Ga", 0.6667, 0.3333, 0.2274], ["Ga", 0.8333, 0.6667, 0.2274], ["Ga", 0.8333, 0.1667, 0.2274], ["N", 0.1667, 0.6667, 0.2414], ["N", 0.3333, 1.0, 0.2414], ["N", 0.1667, 0.1667, 0.2414], ["N", 0.3333, 0.5, 0.2414], ["N", 0.5, 0.8333, 0.2414], ["N", 0.5, 0.3333, 0.2414], ["N", 0.6667, 0.6667, 0.2414], ["N", 0.8333, 1.0, 0.2414], ["N", 0.6667, 0.1667, 0.2414], ["N", 0.8333, 0.5, 0.2414], ["N", 0.0, 0.8333, 0.2414], ["N", 1.0, 0.3333, 0.2414], ["H", 0.3333, 1.0, 0.2638], ["H", 0.1667, 0.1667, 0.2638], ["H", 0.3333, 0.5, 0.2638], ["H", 0.5, 0.8333, 0.2638], ["H", 0.6667, 0.6667, 0.2638], ["H", 0.6667, 0.1667, 0.2638], ["H", 0.8333, 0.5, 0.2638], ["H", 0.0, 0.8333, 0.2638], ["H", 1.0, 0.3333, 0.2638], ["Si", 0.7878, 0.8562, 0.9278], ["Si", 0.7842, 0.8969, 0.7969], ["O", 0.3842, 0.338, 0.7942], ["O", 0.822, 0.6121, 0.6577], ["O", 0.8401, 0.2577, 0.9641], ["O", 0.095, 0.139, 0.6899], ["O", 0.5716, 0.2734, 0.7795], ["O", 0.3784, 0.7796, 0.7883], ["O", 0.6082, 0.9875, 0.9678], ["O", 0.3071, 0.3893, 0.8597], ["Si", 0.1644, 0.2924, 0.879], ["Si", 0.9068, 0.5747, 0.9398], ["O", 0.7061, 0.1351, 0.8602], ["O", 0.1944, 0.2278, 0.91], ["O", 0.1021, 0.5767, 0.7874], ["O", 0.3579, 0.3606, 0.695], ["O", 0.772, 0.7101, 0.8518], ["O", 0.6997, 0.9313, 0.9185], ["O", 0.3186, 0.624, 0.6521], ["Y", 0.4943, 0.0928, 0.8725], ["O", 0.4922, 0.5437, 0.6565], ["Si", 0.0016, 0.418, 0.776], ["O", 0.7703, 0.5776, 0.9584], ["O", 0.3464, 0.6302, 0.8775], ["O", 0.8679, 0.7891, 0.7097], ["O", 0.2922, 0.9466, 0.7018], ["Y", 0.2655, 0.7461, 0.6844], ["O", 0.7436, 0.9386, 0.7664], ["O", 0.1108, 0.4011, 0.889], ["Y", 0.8904, 0.6586, 0.7399], ["Si", 0.3039, 0.7661, 0.9407], ["O", 0.4534, 0.9308, 0.651], ["O", 0.2673, 0.6793, 0.7326], ["O", 0.3113, 0.1372, 0.7377], ["O", 0.2825, 0.899, 0.8801], ["O", 0.2298, 0.8516, 0.9551], ["Si", 0.2463, 0.2369, 0.6743], ["O", 0.4859, 0.9536, 0.8364], ["O", 0.5152, 0.6397, 0.7257], ["Y", 0.1284, 0.9189, 0.913], ["O", 0.4036, 0.1387, 0.9137], ["O", 0.9445, 0.9757, 0.8083], ["O", 0.6799, 0.1218, 0.6758], ["O", 0.932, 0.1765, 0.6495], ["Y", 0.0723, 0.8917, 0.6886], ["O", 0.2593, 0.5573, 0.8251], ["O", 0.6873, 0.6925, 0.9183], ["Si", 0.6286, 0.5623, 0.9398], ["O", 0.506, 0.8664, 0.7], ["O", 0.668, 0.128, 0.801], ["O", 0.283, 0.1392, 0.6551], ["Si", 0.5852, 0.9527, 0.6713], ["O", 0.7168, 0.9369, 0.826], ["O", 0.4443, 0.9982, 0.7505], ["O", 0.715, 0.7248, 0.7966], ["O", 0.0713, 0.1657, 0.8573], ["Y", 0.4525, 0.4189, 0.742], ["Si", 0.16, 0.7907, 0.8581], ["Si", 0.4749, 0.2624, 0.9362], ["O", 0.1543, 0.3193, 0.9616], ["O", 0.9755, 0.7082, 0.9201], ["Si", 0.9035, 0.5384, 0.6748], ["O", 0.1449, 0.808, 0.654], ["O", 0.0043, 0.577, 0.9657], ["O", 0.6568, 0.1391, 0.9193], ["Si", 0.187, 0.2124, 0.9455], ["O", 0.8371, 0.0269, 0.7006], ["O", 0.1957, 0.6402, 0.9202], ["Y", 0.6662, 0.6663, 0.6931], ["O", 0.208, 0.785, 0.8242], ["O", 0.8004, 0.8596, 0.9639], ["O", 0.2259, 0.347, 0.6516], ["O", 0.5183, 0.5507, 0.9634], ["O", 0.9953, 0.5025, 0.653], ["O", 0.5994, 0.2884, 0.6525], ["Si", 0.6505, 0.2504, 0.6823], ["Si", 0.5085, 0.3206, 0.8084], ["O", 0.3481, 0.2423, 0.959], ["Y", 0.3925, 0.9964, 0.7973], ["Si", 0.7065, 0.2474, 0.7754], ["Si", 0.4004, 0.0648, 0.7237], ["O", 0.9517, 0.9496, 0.6539], ["O", 0.0944, 0.0497, 0.9561], ["Si", 0.2107, 0.5132, 0.7319], ["O", 0.5154, 0.6169, 0.8358], ["O", 0.6762, 0.5284, 0.7283], ["Si", 0.1662, 0.0347, 0.7574], ["O", 0.2213, 0.0425, 0.7909], ["O", 0.9268, 0.9284, 0.9081], ["Y", 0.1444, 0.2047, 0.8039], ["O", 0.7921, 0.3938, 0.6918], ["O", 0.44, 0.8841, 0.922], ["O", 0.083, 0.881, 0.7439], ["O", 0.4619, 0.1953, 0.8322], ["Si", 0.7433, 0.2724, 0.9407], ["O", 0.8464, 0.4023, 0.7808], ["O", 0.6649, 0.8793, 0.6547], ["Si", 0.2424, 0.6726, 0.806], ["Si", 0.9354, 0.0696, 0.6727], ["Y", 0.909, 0.926, 0.8574], ["Si", 0.3647, 0.5515, 0.8492], ["Si", 0.3325, 0.4978, 0.6699], ["O", 0.5301, 0.1985, 0.7075], ["Si", 0.1857, 0.5724, 0.8886], ["O", 0.8237, 0.4204, 0.9239], ["O", 0.0387, 0.4211, 0.7406], ["O", 0.2287, 0.4966, 0.6965], ["Y", 0.4957, 0.8073, 0.7458], ["O", 0.7394, 0.191, 0.7465], ["O", 0.6027, 0.2685, 0.9588], ["Si", 0.599, 0.9794, 0.9326], ["O", 0.1026, 0.628, 0.8684], ["O", 0.6343, 0.472, 0.8196], ["O", 0.0842, 0.1226, 0.7583], ["O", 0.5561, 0.416, 0.9215], ["Si", 0.6633, 0.6285, 0.8269], ["O", 0.0061, 0.6466, 0.7004], ["O", 0.0053, 0.2865, 0.7898], ["O", 0.0584, 0.855, 0.863], ["Si", 0.6545, 0.0421, 0.8315], ["O", 0.2783, 0.4502, 0.7534], ["O", 0.3604, 0.7011, 0.9642], ["Y", 0.8971, 0.1317, 0.7416]]}, "definitions": "The barrier for holes is the channel's valence edge less the insulator's, and that for electrons is the insulator's conduction edge less the channel's. By our own rule, the glass's valence edge passes over one filled level for every 20 anions, which in oxides usually puts it 0.2 to 0.7 eV under the highest, and with nitrogen can put it further. Its conduction edge passes over up to as many empty levels that are spread over fewer than ten atoms.", "notes_on_the_results": {"known_limit": "Against 12 measured cases on GaN and SiC, ten of this method's conduction edges were within about 0.8 eV, as often high as low. MgO's was about 3 eV too low, and that of an oxide of Al and Ti 1.5 eV too high. So a change in the barrier for electrons between insulators was no better than predicting none. "}, "run_times": ["r²SCAN and HSE06 on the channel's crystal (4 atoms): 11 s on 16 vCPUs (Intel Xeon).", "melt, quench and vibrations of the glass with PET-MAD, 6 runs (114 atoms): 1,018 to 1,078 s each on 4 vCPUs (Intel Xeon).", "r²SCAN relaxation of the glass in the DFT code, 6 runs (114 atoms): 362 to 572 s each on 16 vCPUs (AMD EPYC, Intel Xeon).", "levels of the glass in the DFT code, once with HSE06 and twice with dielectric-dependent PBE0, 6 runs (114 atoms): 192 to 746 s each on 16 vCPUs (AMD EPYC, Intel Xeon).", "melt and quench of the insulator on the channel with PET-MAD, 10 runs (291 atoms): 843 to 1,923 s each on 16 vCPUs (AMD EPYC, Intel Xeon).", "r²SCAN relaxation of the stack in the DFT code, 10 runs (381 atoms): 262 to 551 s each on 16 vCPUs (AMD EPYC, Intel Xeon)."]}